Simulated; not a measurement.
{"formula": "Ba2Sr7Ca2", "space_group": "C2/m", "property": "orbital make-up of the electronic states", "method": {"name": "r²SCAN, with Löwdin's projections of the states", "program": "our DFT code", "known_error": "In our tests on 61 crystals, our DFT code and VASP agreed within 0.05 eV on a centre and 1 point on a share nine times in ten, but another choice of orbitals often changes a share by 10 to 60% of itself, and typically moves a centre by 0.1 eV, or by 0.3 for an early metal's d and 0.7 for a metal's p."}, "notes": ["Our DFT code projects the states on free atoms' orbitals, made orthogonal by Löwdin's method, and our own script averages over energy, so counts and shares are approximate."], "caution": "Some of these results are doubtful; see the notes after them.", "values": {"filled_shells": null, "shares_at_the_fermi_level_percent": null}, "structure": {"cell": {"a": 8.721, "b": 12.042, "c": 11.945, "beta": 93.06}, "sites": [["Ba", "4g", 0, 0.2819, 0], ["Sr", "2c", 0, 0, 0.5], ["Sr", "4i", 0.2745, 0, 0.2129], ["Sr", "8j", 0.1265, 0.3082, 0.356], ["Ca", "4i", 0.1685, 0, 0.8581]], "relaxed_in": "r²SCAN", "starting_structure": "a calculated one from the Alexandria database"}, "ground_state": {"method": "r²SCAN", "program": "our DFT code", "energy_above_hull_meV_per_atom": 76, "magnetic_order": "ferromagnetic", "kind_of_order_is_decided_in_this_method": false}, "notes_on_the_results": {"notes": ["A run for this analysis departs from the ground state's: a moment differs by 0.53 μB. So one of the two isn't converged, or they are in different states. For that reason its figures, which follow, don't count as the crystal's values. Filled states per atom, of the shells that this analysis covers, with their centre, and in brackets their mean energies around the 10% and the 90% mark: Ba 5p, 6.0 electrons at −14.60 eV (−14.69 to −14.52). Energies are from the Fermi level, and states are counted down to −17 eV. A shell may have gaps between its marks, and a little weight in a distant band can pull either one far out.", "A run for this analysis departs from the ground state's: a moment differs by 0.53 μB. So one of the two isn't converged, or they are in different states. For that reason its figures, which follow, don't count as the crystal's values. States at the Fermi level, per eV and per atom of each element: Ba 5d 1.001, Sr 4d 0.717 and Ca 3d 0.461. So the states there are 21% Ba 5d, 52% Sr 4d, 10% Ca 3d and 18% in other orbitals. The d shells of Ba, Sr and Ca are wide enough to take in part of their neighbours' states, so their shares can be too high. All the states, of both spins, per eV and atom: 0.880 at the Fermi level. Below it they average 1.244 over 0.3 eV and 0.889 over 1.5 eV, and above it 1.590 and 1.720. Within 1.5 eV of the Fermi level, and averaged over about 0.1 eV, that density is highest (2.04) at +0.75 eV. It is lowest (0.54) at the lower end of that range.", "The remaining notes are on the crystal's structure and ground state.", "Started from a learned potential's guess instead, DFT relaxes the crystal into another form, with space group C2/m and 57.71 Å³ per atom, which is 6 meV per atom lower, and which the energy above the hull doesn't count.", "The magnetic order is undecided, since a rougher run with opposed spins, which are slight within the atomic spheres, ended near or below parallel spins and wasn't followed up. DFT often gives a metal weak moments that the real one lacks, so this one's may not be real."]}, "run_times": {"this_property": ["Our DFT code, r²SCAN single point with density of states, 8 runs (11 atoms, 600-point k-mesh for the density of states, spin-polarised): from 3.6 min (75 k-points) to 14 min (320 k-points) on 16 vCPUs (AMD EPYC), summing to 73 min.", "Of these, the runs added for the analysis of the shells (methods run: r²SCAN) used 9.8 vCPU-hours.", "Of these, the runs added for the analysis of the Fermi level (methods run: r²SCAN) used 9.6 vCPU-hours.", "A calculation may also rest on runs that weren't added for it."]}}